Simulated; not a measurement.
{"material": "amorphous Si₉₀Li₁₀ oxide", "family": "silicate glasses and oxynitrides", "design": {"base": "Si", "second": "Li", "second_percent": 10, "third": null, "third_percent": 0, "fourth": null, "fourth_percent": 0, "nitrogen": 0}, "nominal_atomic_percent": {"Li": 3.51, "O": 64.91, "Si": 31.58}, "method": "One cell of this glass, which learned potentials quenched from the melt and DFT then relaxed. One cell's values scatter about the glass's. Springs kept the hot anions from pairing. So fast a quench leaves more disorder than a real glass has, and the composition may really crystallise or unmix. VASP then calculated the cells in r²SCAN+rVV10 at one k-point, without spin. A cell counts as relaxed if no force is over 0.15 eV/Å. A learned potential proposes how the ions follow a strain or a field, and directions in which it slides are pinned. That can leave one cell's modulus a fifth too high. The moduli are Voigt's averages, an upper bound. Neighbours are counted within 1.32 times the cation's usual distance to its three nearest anions, and their means are over the cations. The mean bond length averages each kind of bond's median. The formation energy is from the elements' crystals and molecules, whose runs had their own cutoff and k-meshes, with no correction. The electrons' responses are plain r²SCAN's. The spectrum is of independent electrons on a finer mesh, with the empty bands raised by HSE06's shift. Tauc's line is fitted where α is 30,000 to 200,000 per cm, and no gap is given where it ends well below the cells' lowest transitions. The index is at 633 nm, from ε∞ in a finite field, with that spectrum's dispersion.", "check_against_measurements": {"summary": "Against measurements on dense films and bulk glasses of oxides and oxynitrides, this method's mean error, and its root-mean-square error in a change, were: density 1% low and 5% (45 cases); Young's modulus 18% low and 21% (29 cases); index 1% high and 3% (34 cases); dielectric constant κ 3% low and 37% (76 cases); Tauc gap 13% low and 23% (31 cases, and 1 with no value). Over amorphous materials of all sorts, they were 1% high and 2% for 50 bond lengths, and 1% high and 13% for 53 coordination numbers. No formation energy or thermal conductivity was compared.", "properties": {"density": {"bar": "met", "least_change_taken_as_resolved": "12%"}, "Young's modulus": {"bar": "missed, with an error in a change of 21% (23% among films), against a bar of 11% and 64% for predicting no change", "least_change_taken_as_resolved": "26%"}, "refractive index": {"bar": "missed, with an error in a change of 4.1% among films, against a bar of 3.5% and 19% for predicting no change", "least_change_taken_as_resolved": "7%"}, "dielectric constant κ": {"bar": "missed, with an error in a change of 37% (45% among films), against a bar of 15% and 90% for predicting no change", "least_change_taken_as_resolved": "57%"}, "Tauc gap": {"bar": "missed, with an error in a change of 23%, against a bar of 9% and 39% for predicting no change", "least_change_taken_as_resolved": "26%"}, "mean bond length": {"bar": "missed, with an error in a change of 2.7% among films, against a bar of 2% and 22% for predicting no change", "least_change_taken_as_resolved": "4%"}, "mean coordination number": {"bar": "missed, with an error in a change of 13% (15% among films), against a bar of 10% and 69% for predicting no change", "least_change_taken_as_resolved": "17%"}}}, "atoms_in_the_cell": {"Li": 4, "O": 66, "Si": 32}, "density_g_per_cm3": 2.364, "youngs_modulus_gpa": 64.496, "mean_coordination": 3.944, "mean_bond_length_angstrom": 1.658, "formation_energy_ev_per_atom": -2.95, "bulk_modulus_gpa": 31.198, "shear_modulus_gpa": 27.909, "failures": [], "structure_from_the_learned_potential": {"cubic_cell_side_angstrom": 11.206, "positions_angstrom": {"Li": [[8.281, 2.017, 10.104], [8.953, 10.756, 10.487], [8.531, 5.333, 9.598], [10.49, 4.533, 10.703]], "O": [[0.353, 9.449, 6.224], [7.04, 0.714, 5.021], [2.155, 4.07, 3.072], [2.705, 7.428, 6.257], [6.467, 3.372, 1.01], [4.544, 3.026, 2.758], [6.653, 10.012, 3.221], [0.531, 8.363, 0.292], [7.989, 5.319, 1.663], [10.797, 3.228, 3.661], [2.588, 8.077, 1.714], [6.063, 11.072, 7.292], [9.378, 3.088, 5.764], [9.53, 8.767, 10.201], [2.584, 4.122, 0.456], [2.837, 1.867, 4.393], [10.943, 9.885, 3.547], [4.115, 5.926, 1.531], [4.889, 8.845, 7.046], [10.245, 6.175, 9.854], [10.081, 0.987, 10.226], [8.912, 2.82, 1.885], [5.346, 7.673, 10.531], [7.601, 7.663, 2.791], [2.464, 6.587, 10.781], [3.973, 1.237, 9.266], [7.474, 8.948, 6.51], [6.667, 1.066, 10.112], [9.584, 7.357, 1.223], [0.19, 3.501, 1.215], [0.245, 10.98, 8.315], [5.241, 2.12, 6.267], [4.882, 10.356, 10.567], [0.988, 5.948, 1.565], [3.964, 6.972, 8.432], [2.186, 9.316, 4.432], [0.804, 7.155, 4.385], [6.579, 6.089, 8.786], [5.62, 4.55, 6.989], [3.459, 7.005, 3.871], [2.439, 9.328, 7.981], [0.878, 2.867, 5.902], [3.847, 4.077, 5.159], [8.224, 4.295, 7.831], [3.382, 3.302, 7.741], [8.643, 3.874, 10.727], [4.615, 5.173, 10.212], [6.466, 1.278, 2.521], [10.943, 1.053, 2.157], [9.827, 10.039, 1.205], [2.505, 1.048, 6.952], [8.808, 0.213, 3.234], [6.956, 9.222, 0.625], [6.724, 9.24, 9.045], [7.691, 1.834, 7.317], [7.443, 6.302, 6.272], [9.622, 7.591, 5.512], [10.181, 2.341, 8.099], [10.89, 5.168, 5.555], [8.939, 7.443, 8.031], [0.842, 0.434, 4.982], [1.357, 1.962, 9.13], [0.194, 8.259, 8.5], [4.639, 1.501, 0.582], [9.707, 6.088, 3.453], [5.124, 8.256, 2.225]], "Si": [[2.289, 7.709, 4.732], [8.385, 7.61, 6.541], [11.066, 1.233, 9.013], [6.505, 1.151, 6.462], [5.507, 2.272, 1.696], [3.486, 5.418, 0.113], [10.161, 8.63, 0.48], [5.13, 0.792, 10.374], [0.777, 10.054, 4.787], [5.97, 9.178, 10.502], [8.7, 6.588, 2.306], [8.905, 2.876, 7.281], [5.132, 6.502, 9.435], [10.156, 10.901, 2.553], [4.475, 3.512, 6.553], [10.463, 2.598, 2.226], [10.811, 3.588, 5.213], [6.295, 9.511, 7.488], [1.491, 4.391, 1.637], [7.225, 0.278, 3.498], [10.093, 7.577, 9.15], [6.618, 8.797, 2.187], [8.006, 3.847, 0.976], [3.476, 8.177, 7.461], [10.57, 6.525, 4.74], [3.375, 3.281, 3.817], [0.819, 9.56, 7.783], [2.805, 1.872, 8.355], [6.967, 5.271, 7.416], [1.795, 1.563, 5.591], [3.866, 7.31, 2.342], [1.578, 7.258, 0.762]]}}, "structure_relaxed_by_dft": {"cubic_cell_side_angstrom": 11.166, "positions_angstrom": {"Li": [[8.247, 1.941, 9.981], [8.701, 10.757, 10.508], [8.452, 5.312, 9.577], [10.456, 4.425, 10.559]], "O": [[0.33, 9.375, 6.204], [7.058, 0.713, 5.056], [2.132, 4.094, 3.07], [2.682, 7.347, 6.24], [6.447, 3.359, 1.024], [4.529, 3.047, 2.767], [6.776, 9.957, 3.243], [0.537, 8.391, 0.243], [8.056, 5.311, 1.472], [10.756, 3.219, 3.645], [2.586, 8.09, 1.683], [5.996, 11.05, 7.293], [9.339, 2.989, 5.745], [9.446, 8.729, 10.163], [2.599, 4.124, 0.466], [2.815, 1.872, 4.373], [10.911, 9.845, 3.519], [4.149, 5.955, 1.507], [4.867, 8.803, 6.951], [10.166, 6.137, 9.84], [10.011, 0.926, 10.196], [8.898, 2.798, 1.837], [5.352, 7.613, 10.545], [7.505, 7.538, 2.739], [2.481, 6.584, 10.72], [3.995, 1.237, 9.254], [7.461, 8.972, 6.481], [6.678, 0.908, 10.153], [9.606, 7.424, 1.301], [0.189, 3.523, 1.191], [0.244, 10.934, 8.266], [5.228, 2.146, 6.24], [4.799, 10.274, 10.559], [0.99, 5.971, 1.534], [3.998, 6.958, 8.403], [2.174, 9.25, 4.43], [0.787, 7.075, 4.35], [6.604, 6.081, 8.767], [5.591, 4.568, 6.985], [3.439, 6.958, 3.838], [2.434, 9.28, 7.94], [0.874, 2.858, 5.898], [3.804, 4.089, 5.165], [8.22, 4.316, 7.752], [3.368, 3.303, 7.75], [8.584, 3.757, 10.586], [4.624, 5.133, 10.165], [6.438, 1.27, 2.569], [10.974, 1.065, 2.133], [9.77, 10.064, 1.19], [2.522, 1.049, 6.941], [8.839, 0.31, 3.254], [6.937, 9.214, 0.63], [6.648, 9.184, 9.005], [7.641, 1.842, 7.369], [7.377, 6.328, 6.217], [9.564, 7.581, 5.431], [10.144, 2.347, 8.116], [10.781, 5.132, 5.566], [8.918, 7.413, 7.964], [0.839, 0.414, 4.992], [1.356, 1.926, 9.13], [0.192, 8.212, 8.499], [4.633, 1.477, 0.615], [9.637, 5.997, 3.424], [5.078, 8.334, 2.265]], "Si": [[2.267, 7.637, 4.713], [8.35, 7.618, 6.484], [11.019, 1.2, 9.005], [6.473, 1.162, 6.474], [5.493, 2.265, 1.726], [3.502, 5.416, 0.107], [10.128, 8.659, 0.465], [5.11, 0.739, 10.381], [0.769, 9.997, 4.777], [5.931, 9.134, 10.482], [8.681, 6.547, 2.253], [8.874, 2.865, 7.276], [5.15, 6.473, 9.414], [10.15, 10.896, 2.541], [4.448, 3.528, 6.552], [10.447, 2.597, 2.201], [10.756, 3.553, 5.205], [6.247, 9.484, 7.446], [1.486, 4.416, 1.623], [7.255, 0.296, 3.527], [10.032, 7.54, 9.124], [6.608, 8.767, 2.193], [7.993, 3.794, 0.898], [3.468, 8.129, 7.414], [10.5, 6.472, 4.703], [3.347, 3.296, 3.814], [0.81, 9.503, 7.76], [2.808, 1.86, 8.355], [6.95, 5.286, 7.37], [1.792, 1.551, 5.585], [3.86, 7.328, 2.327], [1.58, 7.279, 0.72]]}}, "run_times": ["melt and quench on the learned potential PET-MAD-S 1.6 (102 atoms): 3,561 s on 4 vCPUs (Intel Xeon).", "r²SCAN+rVV10 relaxation in VASP, 6 runs (99 to 102 atoms): 225 to 1,760 s each on 16 vCPUs (AMD EPYC, Intel Xeon).", "r²SCAN response to a field in VASP, 4 runs (99 to 102 atoms): 804 to 1,632 s each on 16 vCPUs (AMD EPYC, Intel Xeon).", "r²SCAN response to a field in VASP (again, by damped steps, as the Born charges had missed their sum rule), 4 runs (99 to 102 atoms): 1,234 to 1,941 s each on 16 vCPUs (AMD EPYC, Intel Xeon).", "r²SCAN+rVV10 force constants in VASP, 4 runs (99 to 102 atoms): 390 to 970 s each on 16 vCPUs (AMD EPYC, Intel Xeon).", "r²SCAN+rVV10 elastic constants in VASP, 6 runs (99 to 102 atoms): 758 to 1,835 s each on 16 vCPUs (AMD EPYC, Intel Xeon).", "HSE06 levels in VASP, 4 runs (99 to 102 atoms): 113 to 241 s each on 16 vCPUs (AMD EPYC, Intel Xeon).", "r²SCAN optical spectrum in VASP, 4 runs (99 to 102 atoms): 320 to 654 s each on 16 vCPUs (AMD EPYC, Intel Xeon).", "melt and quench on the learned potential PET-MAD-S 1.6 (with VASP's single points, to correct its pressure), 5 runs (99 to 102 atoms): 6,381 to 7,759 s each on 4 vCPUs (AMD EPYC)."]}